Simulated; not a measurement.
{"formula": "ZnAlCr4S8", "space_group": "F-43m", "property": "band gap", "method": {"name": "HSE06, without phonons or spin–orbit coupling", "program": "dft", "known_error": "In our tests HSE06 left no gap in two magnets that are measured to have one of about 1 eV or more."}, "notes": ["The calculation keeps the crystal's symmetry, so it could miss a gap that needs orbitals or charges to order, or atoms to pair.", "The remaining notes are on the crystal's structure and ground state.", "Without a U, r²SCAN can turn an insulating sulfide or selenide with moments into a metal, as r²SCAN did GaV₄S₈ in our tests, though most such metals had no gap in HSE06 either.", "r²SCAN can give a metal moments that are too large, or that the real one lacks, and can choose the wrong order."], "structure": {"cell": {"a": 10.011}, "sites": [["Zn", "4a", 0, 0, 0], ["Al", "4c", 0.25, 0.25, 0.25], ["Cr", "16e", 0.6266, 0.6266, 0.6266], ["S", "16e", 0.3819, 0.3819, 0.3819], ["S", "16e", 0.8659, 0.8659, 0.8659]], "relaxed_in": "r²SCAN", "starting_structure": "a guess, made by putting other elements into another crystal's structure, and relaxing or resizing it with learned potentials"}, "values": {"band_gap_eV": 0.0}, "ground_state": {"method": "r²SCAN", "program": "dft", "energy_above_hull_meV_per_atom": 20, "band_gap_eV": 0.0, "magnetic_order": "ferromagnetic"}, "notes_on_the_results": {"notes": ["Neither spin has a gap at the Fermi level in HSE06.", "The remaining notes are on the crystal's structure and ground state.", "The ground state's Fermi level lies about 0.8 eV above a gap of about 0.9 eV, with 1 electron between them for every 14 atoms."]}, "run_times": {"this_property": ["HSE06 single point with band energies, 2 runs (14 atoms, 4×4×4 k-mesh, bands at 1 k-point, spin-polarised): 64 s to 3.8 min each on 16 vCPUs (AMD EPYC).", "PBEsol+U single point, 3 runs (14 atoms, 2×2×2 k-mesh, spin-polarised): 6 to 18 s each on 4 vCPUs (AMD EPYC), summing to 34 s.", "PBEsol+U search for the lowest filling of the orbitals (14 atoms, 2×2×2 k-mesh, spin-polarised, light settings): 28 s on 4 vCPUs (AMD EPYC).", "PBEsol+U single point, 3 runs (14 atoms, 2×2×2 k-mesh, spin-polarised): 5 to 9 s each on 4 vCPUs (AMD EPYC), summing to 22 s.", "Together these used 84 vCPU-minutes."]}}